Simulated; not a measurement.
{"formula": "TiO2", "space_group": "I4_1/amd", "property": "the electronic and static permittivities, Born charges and optical vibrations at Γ", "method": {"name": "the dielectric response, starting from the crystal as relaxed in B3LYP", "program": "our DFT code", "run_in": "B3LYP", "as_run": ["Our DFT code calculated the response to a field and the vibrations at Γ by perturbation theory in B3LYP, for the relaxed crystal."], "by_quantity": ["birefringence: B3LYP, of the electrons alone, at long wavelengths; in size", "refractive index: B3LYP, of the electrons alone, at long wavelengths"], "in_general": "Perturbation theory gives the electronic permittivity and, except in most magnets, the Born charges. Where it can't take the ground state's functional, another stands in. Harmonic vibrations give the ions' part. Against measurements, r²SCAN's electronic permittivity was typically 5% off (HSE06's 2%), at worst 31% high or 66% low, and the top frequency 3%. Across 120 crystals, r²SCAN's static permittivity was typically 4% off below 20, and 21% above. Our DFT code gives the electrons' response and force constants. A repeat uses VASP. Our own scripts take slopes where runs give only forces or Berry phases, impose symmetry and sum rules, find the modes, and apply Gonze and Lee's formulas."}, "notes": ["Our DFT code calculated the response to a field and the vibrations at Γ by perturbation theory in B3LYP, for the relaxed crystal."], "values": {"electronic_permittivity": 5.45, "static_permittivity": 51.0, "refractive_index": 2.335, "birefringence": 0.057, "lowest_optical_vibration_at_Γ_in_cm⁻¹": 123, "highest_vibration_at_Γ_without_the_longitudinal_shift_in_cm⁻¹": 625, "highest_vibration_at_Γ_with_the_longitudinal_shift_in_cm⁻¹": 862}, "structure": {"origin_choice": 2, "cell": {"a": 3.781, "c": 9.708}, "sites": [["Ti", "4a", 0, 0.75, 0.125], ["O", "8e", 0, 0.25, 0.0805]], "relaxed_in": "B3LYP", "starting_structure": "a measured one from the Crystallography Open Database"}, "notes_on_the_results": {"notes": ["Electronic permittivity ε∞, with the ions held: 5.54 in the plane of a and b and 5.28 along c, with a mean of 5.45. Well below the gap and above the vibrations, the mean gives a refractive index of 2.335, and the birefringence is 0.057, with the lower index for a field along c.", "Born charges in e, as means over directions: Ti +6.05, O −3.03 (principal values −5.16, −2.80 and −1.12).", "Static permittivity, with the ions free and the cell held: 62.9 in the plane of a and b and 27.3 along c, with a mean of 51.0. Of the 45.5 that the ions add to the mean, 34.6 comes from the vibration at 229 cm⁻¹ (kinetic energy 60% O and 40% Ti) and 7.33 from that at 324 cm⁻¹ (60% O and 40% Ti). The polar vibrations' mean frequency, weighted by what each adds and taken over inverse squares, is 247 cm⁻¹.", "Optical vibrations at Γ, without the longitudinal shift, in cm⁻¹: 123 (×2), 193 (×2), 229* (×2), 324*, 380, 411* (×2), 508, 518, 548, 625 (×2). Those marked * are infrared-active. The lowest one's kinetic energy is 100% Ti, and the highest one's 100% O. With the field that a long polar wave brings, the highest frequency in any direction is 862 cm⁻¹, and that vibration's kinetic energy is 71% O and 29% Ti."]}, "run_times": {"this_calculation": ["Our DFT code, B3LYP DFPT Γ-point phonons with their ground state (6 atoms, 243 k-points): 7.2 min on 16 vCPUs (Intel Xeon).", "Our DFT code, B3LYP single point (6 atoms, 75 k-points): 5 s on 16 vCPUs (AMD EPYC).", "Our DFT code, B3LYP DFPT permittivity and Born charges with their ground state (6 atoms, 75 k-points): 37 s on 16 vCPUs (AMD EPYC).", "Together these used 2.1 vCPU-hours."]}}